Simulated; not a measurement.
{"formula": "Cs2NaAmF6", "space_group": "Fm-3m", "property": "refractive index and optical absorption", "method": {"name": "r²SCAN by independent particles, moved to HSE06's gap, without excitons, local fields, phonons or spin–orbit coupling", "program": "dft", "known_error": "We have no test on magnets, and in our tests on 54 other crystals with direct gaps over 1.2 eV, it missed the refractive index measured below the gap by 3% on average."}, "notes": ["Spin–orbit coupling, which is left out, splits a partly filled f shell, and may change the gap and this spectrum markedly.", "The onsets share the error of HSE06's gap. We have no test on such magnets, and in our tests on four magnetic dioxides of actinides HSE06 missed the measured gap by 0.3 eV on average.", "The remaining notes are on the crystal's structure and ground state.", "Nearly all the compounds of Am from which the hull is built are copies of like elements' compounds, so a missing competing phase is likelier than usual.", "A partly filled 5f shell has several states in r²SCAN, and a calculation can end in one that is up to 0.1 eV per atom above the lowest, with another gap and another ranking of the magnetic orders. In our tests against measurement, r²SCAN bound trivalent americium too weakly, by about 0.8 eV for each Am atom, and tetravalent by 0.4. So it can make americium divalent where it really isn't.", "The ground state's moments on americium are the spins alone, without the orbital moments that spin–orbit coupling brings. In trivalent americium, the usual kind, the orbital moment cancels the spin, so americium may really have no moment.", "r²SCAN puts the filled 5f levels of americium too high and the empty ones too low, so the real gap may be much wider than r²SCAN's, as it was by 1.5 to 2 eV in our tests of three dioxides.", "With spin–orbit coupling a gap in r²SCAN is usually too narrow, so it needn't be nearer the real one than the gap without.", "r²SCAN can choose the wrong magnetic order, or give one to a crystal that really has none."], "caution": "Some of these results are doubtful; see the notes after them.", "values": {"refractive_index_at_long_wavelengths": 1.5, "electronic_permittivity": 2.24, "refractive_index_at_589_nm": 1.51, "abbe_number": 87, "onset_of_direct_absorption_at_1_per_μm_eV": 3.7, "onset_above_band_gap_eV": 0.06, "onset_of_direct_absorption_at_10_per_μm_eV": 7.66, "direct_absorption_at_589_nm_per_μm": 0, "efficiency_of_an_ideal_solar_cell_0.5_μm_thick_by_direct_absorption_percent": 0.2}, "structure": {"cell": {"a": 9.174}, "sites": [["Cs", "8c", 0.25, 0.25, 0.25], ["Na", "4a", 0, 0, 0], ["Am", "4b", 0.5, 0.5, 0.5], ["F", "24e", 0.2519, 0, 0]], "relaxed_in": "r²SCAN", "starting_structure": "a guess, made by putting other elements into another crystal's structure, with its cell estimated from like compounds, by learned potentials and a fit to DFT's volumes"}, "ground_state": {"method": "r²SCAN", "program": "dft", "energy_above_hull_meV_per_atom": 13, "magnetic_order": "ferromagnetic", "kind_of_order_is_decided_in_this_method": false}, "notes_on_the_results": {"notes": ["Every transition is moved up by 2.80 eV, which makes the least direct gap 3.65 eV, as in HSE06. That is also its band gap, to within 0.02 eV.", "The transition across r²SCAN's least direct gap, at L, is forbidden or nearly so: its Kane energy 2|p|²/m is under 0.01 eV. No transition at that point up to 3.0 eV higher has a mean Kane energy of 1 eV.", "Some polarisation reaches 1 per μm at 3.69 eV, but from 3.77 to 7.49 eV none does, and only at 7.51 eV do they all. In between, the strongest absorption falls back to 0.00 per μm, at 3.90 eV.", "Up to 11 eV, the mean ε₂, smoothed by 0.1 eV, has peaks of 0.76 at 7.8 eV, 1.1 at 8.2 eV, 0.48 at 8.7 eV and 0.54 at 9.1 eV.", "The shift exceeds the gap that it corrects, so the strength of the absorption near the edge is uncertain. Where that absorption is strong, the index is uncertain too, even at long wavelengths. In a magnet one shift for all transitions is crude, and those within an ion's own shell, which colour many such crystals, are missing. Its magnetic order, with its orbitals, has less symmetry than the given structure, and so adds to any difference between polarisations. Domains, or warmth, would average that part out. With Am, spin–orbit coupling could lower the edge by anything from almost nothing to about 1.2 eV, and no value from this spectrum is corrected for that. If p, d or f levels of Am form a band edge, spin–orbit coupling mixes them, which can brighten a weak or forbidden transition, though not one that parity forbids, and can shrink the spread between polarisations. r²SCAN misplaces the f levels of Am, so the transitions from or to them are unreliable.", "A weaker band lies below the main absorption, and the onset at 1 per μm may be either's.", "The remaining notes are on the crystal's structure and ground state.", "The magnetic order is undecided, since the lowest states are too close to rank with confidence.", "A distortion to a lower symmetry strains the crystal by up to 1.1% and shifts atoms by up to 0.04 Å, which is averaged out in the structure that is given."]}, "run_times": {"this_property": ["HSE06 single point with band energies, 2 runs (10 atoms, 50 k-points, bands at 3 k-points, spin-polarised): 57 s to 1.8 min each on 16 vCPUs (Intel Xeon).", "PBEsol+U single point, 2 runs (10 atoms, 16 k-points, spin-polarised): 6 s each on 4 vCPUs (Intel Xeon).", "PBEsol+U search for the lowest filling of the orbitals (10 atoms, 16 k-points, spin-polarised, light settings): 19 s on 4 vCPUs (Intel Xeon).", "r²SCAN single point with independent-particle optics, 2 runs (10 atoms, 6×6×6 k-mesh, spin-polarised): 73 s (1 k-point for the optics, 27 empty bands) and 12 min (50 empty bands, k·p interpolation between the k-points) on 4 vCPUs (Intel Xeon).", "Together these used 97 vCPU-minutes."]}}